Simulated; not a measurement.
{"material": "amorphous Si₅₂Ge₃₄Al₁₄ oxide", "family": "silicate glasses and oxynitrides", "design": {"base": "Si", "second": "Ge", "second_percent": 34, "third": "Al", "third_percent": 14, "fourth": null, "fourth_percent": 0, "nitrogen": 0}, "nominal_atomic_percent": {"Al": 4.78, "Ge": 11.6, "O": 65.87, "Si": 17.75}, "method": "One cell of this glass, which learned potentials quenched from the melt and DFT then relaxed. One cell's values scatter about the glass's. Springs kept the hot anions from pairing. So fast a quench leaves more disorder than a real glass has, and the composition may really crystallise or unmix. VASP then calculated the cells in r²SCAN+rVV10 at one k-point, without spin. A cell counts as relaxed if no force is over 0.15 eV/Å. A learned potential proposes how the ions follow a strain or a field, and directions in which it slides are pinned. That can leave one cell's modulus a fifth too high. The moduli are Voigt's averages, an upper bound. Neighbours are counted within 1.32 times the cation's usual distance to its three nearest anions, and their means are over the cations. The mean bond length averages each kind of bond's median. The formation energy is from the elements' crystals and molecules, whose runs had their own cutoff and k-meshes, with no correction. The electrons' responses are plain r²SCAN's. The spectrum is of independent electrons on a finer mesh, with the empty bands raised by HSE06's shift. Tauc's line is fitted where α is 30,000 to 200,000 per cm, and no gap is given where it ends well below the cells' lowest transitions. The index is at 633 nm, from ε∞ in a finite field, with that spectrum's dispersion.", "check_against_measurements": {"summary": "Against measurements on dense films and bulk glasses of oxides and oxynitrides, this method's mean error, and its root-mean-square error in a change, were: density 1% low and 5% (45 cases); Young's modulus 18% low and 21% (29 cases); index 1% high and 3% (34 cases); dielectric constant κ 3% low and 37% (76 cases); Tauc gap 13% low and 23% (31 cases, and 1 with no value). Over amorphous materials of all sorts, they were 1% high and 2% for 50 bond lengths, and 1% high and 13% for 53 coordination numbers. No formation energy or thermal conductivity was compared.", "properties": {"density": {"bar": "met", "least_change_taken_as_resolved": "12%"}, "Young's modulus": {"bar": "missed, with an error in a change of 21% (23% among films), against a bar of 11% and 64% for predicting no change", "least_change_taken_as_resolved": "26%"}, "refractive index": {"bar": "missed, with an error in a change of 4.1% among films, against a bar of 3.5% and 19% for predicting no change", "least_change_taken_as_resolved": "7%"}, "dielectric constant κ": {"bar": "missed, with an error in a change of 37% (45% among films), against a bar of 15% and 90% for predicting no change", "least_change_taken_as_resolved": "45%"}, "Tauc gap": {"bar": "missed, with an error in a change of 23%, against a bar of 9% and 39% for predicting no change", "least_change_taken_as_resolved": "26%"}, "mean bond length": {"bar": "missed, with an error in a change of 2.7% among films, against a bar of 2% and 22% for predicting no change", "least_change_taken_as_resolved": "4%"}, "mean coordination number": {"bar": "missed, with an error in a change of 13% (15% among films), against a bar of 10% and 69% for predicting no change", "least_change_taken_as_resolved": "17%"}}}, "atoms_in_the_cell": {"Al": 6, "Ge": 11, "O": 65, "Si": 17}, "density_g_per_cm3": 2.924, "youngs_modulus_gpa": 65.194, "mean_coordination": 4.029, "mean_bond_length_angstrom": 1.69, "formation_energy_ev_per_atom": -2.558, "static_dielectric_constant": 5.318, "refractive_index": 1.559, "tauc_gap_ev": 5.594, "bulk_modulus_gpa": 34.557, "shear_modulus_gpa": 27.495, "electronic_dielectric_constant": 2.395, "hse06_gap_between_levels_at_gamma_ev": 5.241, "failures": [], "structure_from_the_learned_potential": {"cubic_cell_side_angstrom": 11.255, "positions_angstrom": {"Al": [[5.337, 7.61, 1.947], [2.751, 3.702, 9.462], [9.619, 1.237, 2.034], [6.209, 5.623, 4.298], [5.868, 3.273, 9.256], [5.879, 4.89, 7.223]], "Ge": [[4.38, 5.312, 11.194], [2.375, 9.824, 4.614], [5.603, 9.078, 4.55], [2.712, 1.489, 1.66], [10.734, 9.683, 8.557], [7.563, 3.124, 3.058], [5.424, 10.095, 7.636], [7.507, 7.56, 10.702], [0.394, 10.97, 1.374], [9.752, 5.957, 6.111], [9.871, 7.943, 3.928]], "O": [[1.748, 9.394, 3.007], [9.205, 10.072, 7.825], [3.972, 8.664, 1.773], [6.76, 10.648, 8.628], [9.869, 1.764, 5.307], [6.144, 9.311, 6.195], [2.064, 0.008, 0.969], [6.201, 2.133, 10.484], [10.252, 7.059, 0.589], [8.807, 6.17, 7.56], [1.405, 2.588, 1.2], [8.892, 8.959, 2.958], [0.996, 2.654, 4.885], [4.363, 6.858, 10.337], [4.432, 8.853, 8.398], [9.155, 2.833, 2.422], [11.154, 2.361, 9.858], [10.185, 4.387, 5.49], [2.959, 1.532, 3.372], [6.753, 5.241, 5.851], [10.375, 0.797, 0.419], [7.192, 4.798, 3.134], [3.086, 2.219, 8.603], [8.887, 0.908, 9.39], [3.344, 2.14, 5.916], [4.539, 0.328, 7.355], [6.433, 2.252, 2.003], [4.423, 4.298, 9.592], [2.81, 6.985, 3.456], [7.924, 1.01, 6.921], [1.569, 7.38, 1.243], [2.067, 8.42, 5.595], [1.781, 0.088, 5.208], [5.643, 4.252, 0.541], [11.046, 0.466, 2.792], [11.198, 2.804, 7.299], [8.382, 10.971, 4.692], [2.695, 4.506, 11.245], [8.616, 8.897, 10.948], [0.356, 5.022, 1.261], [5.305, 3.016, 7.53], [7.379, 2.23, 4.596], [10.975, 6.878, 3.094], [0.044, 11.057, 9.464], [6.567, 7.809, 9.268], [8.884, 6.872, 4.898], [0.632, 9.259, 7.391], [11.058, 9.465, 0.813], [4.956, 6.255, 7.786], [7.07, 4.457, 8.616], [4.35, 6.064, 1.681], [9.762, 4.275, 8.977], [4.547, 5.053, 4.185], [4.096, 9.922, 4.509], [5.778, 7.432, 3.763], [10.808, 8.926, 5.021], [4.107, 1.999, 0.78], [2.518, 4.448, 2.63], [6.651, 7.409, 0.909], [0.051, 6.757, 6.44], [6.464, 9.896, 3.275], [1.246, 4.378, 8.97], [8.351, 6.084, 10.243], [10.779, 8.337, 9.648], [8.31, 0.117, 2.077]], "Si": [[1.692, 4.16, 1.282], [8.36, 1.195, 5.361], [3.55, 5.589, 3.1], [10.173, 8.494, 11.135], [5.63, 2.607, 0.676], [8.033, 10.332, 3.232], [0.549, 8.266, 6.131], [11.171, 3.524, 8.74], [4.044, 1.881, 7.349], [10.37, 0.988, 10.047], [8.515, 5.271, 8.871], [8.181, 0.031, 8.191], [2.552, 8.139, 2.304], [2.249, 1.617, 4.836], [5.032, 7.394, 8.909], [0.168, 6.596, 1.572], [10.885, 2.933, 5.723]]}}, "structure_relaxed_by_dft": {"cubic_cell_side_angstrom": 11.207, "positions_angstrom": {"Al": [[5.309, 7.606, 1.926], [2.722, 3.706, 9.428], [9.653, 1.241, 2.058], [6.225, 5.634, 4.277], [5.836, 3.265, 9.206], [5.843, 4.863, 7.161]], "Ge": [[4.366, 5.291, 11.147], [2.329, 9.791, 4.584], [5.564, 9.075, 4.508], [2.74, 1.456, 1.648], [10.712, 9.614, 8.539], [7.579, 3.134, 3.059], [5.394, 10.061, 7.609], [7.461, 7.543, 10.626], [0.447, 10.856, 1.446], [9.65, 5.928, 6.07], [9.821, 7.932, 3.912]], "O": [[1.69, 9.359, 2.963], [9.177, 10.008, 7.805], [3.932, 8.641, 1.741], [6.724, 10.597, 8.62], [9.83, 1.713, 5.284], [6.105, 9.281, 6.158], [2.096, 11.181, 0.954], [6.203, 2.117, 10.416], [10.153, 7.013, 0.63], [8.763, 6.19, 7.548], [1.415, 2.547, 1.21], [8.839, 8.936, 2.93], [0.97, 2.671, 4.82], [4.336, 6.837, 10.285], [4.382, 8.822, 8.348], [9.189, 2.838, 2.462], [11.126, 2.352, 9.819], [10.069, 4.348, 5.459], [2.962, 1.504, 3.364], [6.778, 5.226, 5.826], [10.406, 0.783, 0.459], [7.191, 4.808, 3.1], [3.06, 2.218, 8.582], [8.877, 0.872, 9.398], [3.294, 2.155, 5.89], [4.521, 0.342, 7.305], [6.466, 2.251, 1.994], [4.397, 4.283, 9.551], [2.788, 6.966, 3.433], [7.892, 1.009, 6.93], [1.544, 7.318, 1.214], [2.059, 8.361, 5.541], [1.736, 0.097, 5.198], [5.642, 4.235, 0.533], [11.045, 0.434, 2.847], [11.163, 2.783, 7.251], [8.281, 10.912, 4.692], [2.673, 4.482, 11.206], [8.579, 8.883, 10.864], [0.336, 4.967, 1.286], [5.267, 3.023, 7.479], [7.35, 2.244, 4.599], [10.95, 6.862, 3.111], [0.084, 10.988, 9.439], [6.534, 7.76, 9.175], [8.798, 6.859, 4.85], [0.659, 9.19, 7.369], [11.006, 9.397, 0.837], [4.899, 6.219, 7.715], [7.022, 4.45, 8.564], [4.342, 6.046, 1.675], [9.692, 4.227, 8.908], [4.557, 5.064, 4.194], [4.05, 9.912, 4.45], [5.757, 7.423, 3.733], [10.753, 8.918, 5.011], [4.134, 1.977, 0.782], [2.532, 4.418, 2.634], [6.62, 7.407, 0.89], [0.021, 6.706, 6.372], [6.408, 9.881, 3.206], [1.228, 4.392, 8.92], [8.302, 6.051, 10.212], [10.759, 8.258, 9.627], [8.313, 0.158, 2.08]], "Si": [[1.686, 4.121, 1.299], [8.308, 1.184, 5.364], [3.551, 5.573, 3.1], [10.12, 8.439, 11.102], [5.654, 2.589, 0.668], [7.983, 10.311, 3.205], [0.545, 8.213, 6.099], [11.121, 3.508, 8.692], [4.006, 1.888, 7.314], [10.37, 0.965, 10.043], [8.465, 5.252, 8.831], [8.157, 0.017, 8.194], [2.517, 8.101, 2.266], [2.212, 1.62, 4.806], [4.983, 7.359, 8.842], [0.141, 6.544, 1.581], [10.816, 2.914, 5.681]]}}, "run_times": ["melt and quench on the learned potential PET-MAD-S 1.6 (with VASP's single points, to correct its pressure), 6 runs (99 to 102 atoms): 4,129 to 6,380 s each on 4 vCPUs (AMD EPYC, Intel Xeon).", "r²SCAN+rVV10 relaxation in VASP, 6 runs (99 to 102 atoms): 638 to 4,303 s each on 16 vCPUs (AMD EPYC, Intel Xeon).", "r²SCAN response to a field in VASP, 4 runs (99 to 100 atoms): 1,076 to 2,387 s each on 16 vCPUs (AMD EPYC, Intel Xeon).", "r²SCAN response to a field in VASP (again, by damped steps, as the Born charges had missed their sum rule), 2 runs (100 atoms): 2,668 to 7,215 s each on 16 vCPUs (AMD EPYC).", "r²SCAN+rVV10 force constants in VASP, 4 runs (99 to 100 atoms): 1,244 to 1,796 s each on 16 vCPUs (AMD EPYC).", "r²SCAN+rVV10 elastic constants in VASP, 5 runs (99 to 102 atoms): 1,413 to 3,237 s each on 16 vCPUs (AMD EPYC, Intel Xeon).", "HSE06 levels in VASP, 4 runs (99 to 100 atoms): 159 to 360 s each on 16 vCPUs (AMD EPYC, Intel Xeon).", "r²SCAN optical spectrum in VASP, 4 runs (99 to 100 atoms): 449 to 1,017 s each on 16 vCPUs (AMD EPYC, Intel Xeon).", "r²SCAN+rVV10 elastic constants in VASP, with no result: 2,409 s on 16 vCPUs (Intel Xeon)."]}